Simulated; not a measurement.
{"material": "amorphous SiO₂/largely crystalline HfO₂ with an oxide layer of 50% V and 50% W", "family": "dipole layers between amorphous silica and largely crystalline hafnia", "design": {"dopant": "V", "codopant": "W", "share": 50}, "added_cations_1e14_per_cm2": {"V": 3.63, "W": 3.63}, "method": "Learned potentials made this structure. NEP89 quenched the two films, and PET-MAD relaxed them, and then, with every mass set to 25 u, melted the middle of the stack at 5000 K, held it at 3200 K for 4.5 ps, cooled it to 1400 K in 9 ps and then to 100 K, and relaxed it. r²SCAN at 500 eV (PAW, Γ point, dipole correction) then relaxed it for up to 12 steps, towards 0.12 eV/Å. Atoms tagged 0 stayed where the potentials put them, and those tagged 2 moved as one body. The undoped stacks' and crystalline oxides' values were calculated beforehand in the DFT code, with the same PAW files. A threshold shift is the vacuum step of a blank, which is the same stack with a layer of HfO₂, less this stack's. Each film's order is measured by the strongest Bragg peak of its outermost 12 cations, which is 1 in a perfect crystal. With only that many atoms, even a glass has a sizeable peak by chance. They are mostly atoms that are held during the melt, so either film can be less ordered nearer the layer. A cell counts only if a chain of bonds to oxygen joins the silica to the hafnia. By our own rule, a bond is within 1.25 times the sum of two covalent radii, or 3.1 Å for Ag, Cd, Hg, Tl, Pb, Bi and Po. This test wasn't applied to the blank's cells, or to those of the check against measurements.", "check_against_measurements": "This method missed its check: for six elements, differences between mean shifts were 0.32 V off, where 0.25 was allowed and predicting no change gives 0.44. That supports a large change's direction, and not its size. The other quantities are unchecked. No measured shift was compared for V. No measured shift was compared for W.", "limits": "There is no silicon channel, gate metal or fixed charge, and the layer was put at the interface by hand. The potentials have no explicit long-range electrostatics. PET-MAD's energies favour large dipoles more than r²SCAN's do, so it probably exaggerates differences between layers. The slab's free faces can set its gap. The melt's height is fixed by an assumed volume for each oxide, which the added thickness mostly repeats.", "zero_of_the_shifts": "The blank only adds HfO₂ to HfO₂, which should shift nothing, yet its vacuum step lies 0.26 ± 0.05 V from that of the stack with no layer, for an unknown cause. So the zero of these shifts is unsure by about that much, and those from the blank were mostly more negative than the measured ones. This layer's mean shift is negative from the blank and positive from the stack with no layer, so the calculation doesn't show which way it moves a threshold.", "threshold_shift_of_all_cells_V": {"mean": -0.227, "standard_error": 0.069, "cells": 107, "mean_from_the_stack_with_no_layer": 0.031}, "r2SCAN": {"vacuum_step_hafnia_less_silica_eV": -1.331, "slab_gap_eV": 2.206, "highest_filled_state_shares": {"Si": 0.0, "O": 0.95, "Hf": 0.05, "W": 0.0, "V": 0.0}, "lowest_empty_state_shares": {"Si": 0.0, "O": 0.25, "Hf": 0.03, "W": 0.01, "V": 0.7}, "threshold_shift_V": -0.534, "largest_force_left_eV_per_angstrom": 0.087, "dopants": {"V": {"effective_coordination_number": 3.97, "oxygen_bond_angstrom": 1.733, "share_of_its_oxygens_on_Si": 0.28, "share_of_its_oxygens_on_Hf": 0.56}, "W": {"effective_coordination_number": 4.49, "oxygen_bond_angstrom": 1.834, "share_of_its_oxygens_on_Si": 0.12, "share_of_its_oxygens_on_Hf": 0.65}}, "strongest_Bragg_peak_of_the_outermost": {"Hf": 1.0, "Si": 0.63}, "fewest_bonds_to_cut_to_part_the_films": 3, "Si_O_Si_bridges": 44, "oxygens_on_one_Si": 8, "O_O_bonds": 0}, "structure_from_the_learned_potentials": {"cell_angstrom": [10.5, 10.5, 30.0], "elements": "Si O O O O Si O Si O O O O O O O O Si O O O O Si Si O Si Si Si Si O O O O O O O O O Si O O O Si Si O O O Si O Si Si Si Si O O Si O O O O O O O Si Si O O Si Si O Si O O O O O O O Hf O O O O O O Hf Hf Hf Hf Hf Hf Hf O O Hf Hf Hf Hf Hf Hf Hf Hf Hf Hf O O O O O Hf O O O Hf O O Hf O O O O O O O O O O O O O Hf O O Hf O O O O O Hf O O O O O O O O O O O O O O O O W O O V O O O W O O W V O O O V W V O", "tags": "000001100110010111111111100010001000000110111110011101001001010011111110221112121112121112222121111112212212211121221112221222122211222211122112111111111111111111111111111111", "positions_angstrom": [[9.438, 1.567, 7.153], [3.667, 6.087, 7.312], [10.252, 8.343, 5.532], [7.912, 2.169, 7.306], [0.241, 3.894, 8.434], [9.358, 7.355, 12.313], [4.463, 3.929, 16.417], [0.986, 3.529, 7.06], [6.335, 0.138, 7.067], [7.739, 7.175, 12.312], [3.942, 0.102, 12.86], [3.45, 8.221, 8.835], [4.907, 9.695, 5.175], [1.993, 2.452, 9.884], [9.073, 8.654, 8.031], [1.691, 4.587, 11.573], [0.149, 4.59, 12.029], [7.86, 2.231, 11.002], [9.715, 4.449, 10.741], [2.192, 5.376, 15.556], [9.559, 8.234, 13.717], [6.553, 7.599, 11.288], [0.151, 1.636, 12.669], [10.2, 6.0, 12.669], [9.516, 4.666, 9.171], [6.342, 1.71, 7.422], [2.511, 9.424, 8.245], [1.383, 8.343, 5.736], [1.518, 1.072, 13.296], [2.467, 2.821, 7.183], [5.47, 8.047, 7.116], [5.261, 2.635, 6.606], [10.482, 3.24, 12.913], [9.355, 0.16, 6.372], [1.267, 4.969, 6.386], [10.402, 2.577, 6.297], [9.43, 6.233, 8.772], [3.481, 10.419, 5.587], [10.253, 1.352, 8.547], [1.786, 10.362, 9.349], [5.36, 6.199, 9.036], [2.72, 5.62, 6.066], [5.139, 5.304, 10.366], [8.084, 3.971, 8.929], [6.118, 2.091, 9.0], [5.729, 8.966, 11.609], [2.699, 3.492, 10.93], [7.583, 8.795, 5.787], [6.082, 9.27, 6.252], [7.092, 3.084, 9.86], [5.391, 9.894, 12.891], [8.9, 7.67, 9.352], [2.229, 6.995, 5.302], [0.152, 1.179, 11.099], [9.071, 9.065, 6.443], [2.196, 9.582, 5.017], [3.365, 2.58, 12.097], [1.453, 8.596, 7.342], [3.56, 4.339, 5.399], [7.332, 7.704, 9.837], [3.37, 10.364, 7.227], [9.755, 7.857, 10.784], [4.518, 7.212, 8.124], [3.714, 2.834, 6.086], [8.202, 10.062, 11.147], [9.725, 9.692, 18.83], [3.098, 1.447, 13.236], [5.893, 7.912, 15.342], [3.76, 4.481, 10.224], [0.927, 1.221, 9.683], [6.233, 4.174, 10.655], [3.457, 1.497, 5.156], [0.256, 9.842, 22.957], [3.76, 2.068, 23.165], [0.506, 10.289, 16.32], [2.011, 3.442, 21.334], [5.536, 5.816, 20.737], [7.259, 0.596, 24.545], [3.797, 7.58, 19.829], [7.255, 9.842, 22.958], [1.834, 3.501, 17.471], [7.392, 5.992, 18.998], [9.054, 3.457, 21.387], [5.507, 7.003, 24.976], [7.365, 4.732, 20.677], [3.758, 0.594, 24.544], [9.063, 2.146, 19.739], [7.361, 9.855, 20.797], [1.984, 7.385, 18.987], [2.007, 8.433, 23.441], [9.008, 3.186, 23.461], [9.006, 4.56, 24.93], [2.009, 1.746, 24.981], [9.054, 7.224, 18.982], [5.508, 8.433, 23.441], [0.158, 9.738, 20.82], [1.89, 2.425, 19.368], [3.836, 1.906, 16.581], [5.771, 7.298, 19.334], [3.712, 4.846, 20.889], [3.791, 9.566, 20.655], [7.257, 5.852, 24.555], [3.757, 5.853, 24.555], [5.383, 3.359, 21.312], [9.007, 7.002, 24.976], [5.506, 9.807, 24.908], [8.937, 8.654, 21.36], [2.005, 4.56, 24.93], [5.508, 3.185, 23.462], [7.492, 0.51, 18.787], [2.757, 5.798, 17.928], [5.128, 9.634, 18.87], [0.257, 5.852, 24.554], [5.604, 8.66, 21.262], [3.755, 4.593, 22.976], [0.258, 0.596, 24.544], [8.858, 0.664, 21.05], [5.187, 1.629, 18.384], [9.958, 6.183, 15.447], [0.256, 4.594, 22.974], [5.507, 4.561, 24.929], [7.258, 4.595, 22.975], [2.012, 8.938, 21.384], [0.258, 2.071, 23.165], [9.01, 9.805, 24.909], [2.006, 7.002, 24.974], [3.407, 10.145, 16.183], [3.758, 7.316, 23.159], [0.256, 7.316, 23.157], [9.008, 8.432, 23.441], [9.136, 5.919, 20.667], [7.387, 3.187, 19.478], [2.009, 3.185, 23.461], [9.008, 1.745, 24.983], [7.257, 7.316, 23.158], [7.259, 2.07, 23.166], [0.129, 3.527, 19.409], [0.1, 5.96, 18.04], [0.27, 4.804, 20.936], [5.51, 1.745, 24.983], [2.009, 9.808, 24.909], [1.968, 5.856, 20.521], [2.395, 1.178, 17.793], [3.753, 9.841, 22.956], [1.871, 8.128, 17.014], [5.397, 6.451, 11.482], [5.614, 0.933, 16.199], [9.224, 8.194, 16.888], [4.66, 6.807, 15.269], [7.317, 7.132, 15.173], [3.422, 1.151, 20.384], [7.884, 10.391, 16.365], [5.585, 8.973, 14.194], [3.455, 2.03, 14.686], [10.16, 3.791, 16.03], [6.2, 10.447, 17.586], [9.302, 0.961, 13.259], [7.435, 8.471, 19.249], [4.934, 2.019, 20.118], [5.98, 8.708, 16.765], [9.617, 1.663, 17.735], [0.272, 7.834, 19.865], [0.828, 4.807, 16.73], [3.756, 3.496, 19.418], [5.145, 6.279, 17.692], [3.928, 5.613, 16.528], [7.983, 0.831, 12.058], [0.65, 1.062, 20.114], [2.36, 9.482, 18.973], [5.845, 0.834, 20.894], [2.139, 9.811, 17.164], [9.465, 10.47, 17.244], [9.059, 7.503, 15.295], [6.485, 0.606, 12.939]]}, "structure_after_r2SCAN": {"cell_angstrom": [10.5, 10.5, 30.0], "elements": "Si O O O O Si O Si O O O O O O O O Si O O O O Si Si O Si Si Si Si O O O O O O O O O Si O O O Si Si O O O Si O Si Si Si Si O O Si O O O O O O O Si Si O O Si Si O Si O O O O O O O Hf O O O O O O Hf Hf Hf Hf Hf Hf Hf O O Hf Hf Hf Hf Hf Hf Hf Hf Hf Hf O O O O O Hf O O O Hf O O Hf O O O O O O O O O O O O O Hf O O Hf O O O O O Hf O O O O O O O O O O O O O O O O W O O V O O O W O O W V O O O V W V O", "tags": "000001100110010111111111100010001000000110111110011101001001010011111110221112121112121112222121111112212212211121221112221222122211222211122112111111111111111111111111111111", "positions_angstrom": [[9.438, 1.567, 7.153], [3.667, 6.087, 7.312], [10.252, 8.343, 5.532], [7.912, 2.169, 7.306], [0.241, 3.894, 8.434], [9.438, 7.403, 12.266], [4.761, 3.983, 16.339], [0.986, 3.529, 7.06], [6.335, 0.138, 7.067], [7.816, 7.236, 12.311], [3.998, 0.086, 12.885], [3.45, 8.221, 8.835], [4.907, 9.695, 5.175], [2.021, 2.458, 9.844], [9.073, 8.654, 8.031], [1.712, 4.584, 11.512], [0.177, 4.6, 11.992], [7.934, 2.212, 10.917], [9.712, 4.438, 10.728], [2.515, 5.452, 15.48], [9.737, 8.316, 13.621], [6.606, 7.615, 11.296], [0.212, 1.664, 12.678], [10.244, 6.024, 12.611], [9.516, 4.668, 9.16], [6.342, 1.71, 7.422], [2.511, 9.424, 8.245], [1.383, 8.343, 5.736], [1.575, 1.101, 13.324], [2.467, 2.821, 7.183], [5.47, 8.047, 7.116], [5.261, 2.635, 6.606], [10.532, 3.266, 12.902], [9.355, 0.16, 6.372], [1.267, 4.969, 6.386], [10.402, 2.577, 6.297], [9.43, 6.233, 8.772], [3.481, 10.419, 5.587], [10.253, 1.352, 8.547], [1.786, 10.361, 9.346], [5.369, 6.214, 9.043], [2.72, 5.62, 6.066], [5.185, 5.315, 10.376], [8.081, 3.99, 8.896], [6.113, 2.104, 8.996], [5.77, 8.977, 11.607], [2.732, 3.485, 10.898], [7.583, 8.795, 5.787], [6.082, 9.27, 6.252], [7.11, 3.093, 9.836], [5.478, 9.936, 12.877], [8.92, 7.673, 9.34], [2.229, 6.995, 5.302], [0.205, 1.199, 11.109], [9.071, 9.065, 6.443], [2.196, 9.582, 5.017], [3.389, 2.557, 12.058], [1.453, 8.596, 7.342], [3.56, 4.339, 5.399], [7.361, 7.703, 9.84], [3.37, 10.364, 7.227], [9.807, 7.893, 10.735], [4.518, 7.212, 8.124], [3.714, 2.834, 6.086], [8.25, 10.047, 11.185], [10.079, 9.797, 18.78], [3.163, 1.449, 13.228], [6.182, 7.997, 15.312], [3.814, 4.479, 10.235], [0.944, 1.231, 9.672], [6.28, 4.181, 10.666], [3.457, 1.497, 5.156], [0.603, 9.932, 22.905], [4.107, 2.158, 23.113], [0.821, 10.389, 16.271], [2.354, 3.529, 21.281], [5.875, 5.9, 20.661], [7.606, 0.686, 24.494], [4.148, 7.662, 19.774], [7.602, 9.931, 22.906], [2.113, 3.574, 17.431], [7.732, 6.069, 18.929], [9.395, 3.541, 21.338], [5.854, 7.092, 24.924], [7.703, 4.816, 20.614], [4.105, 0.684, 24.492], [9.403, 2.228, 19.694], [7.703, 9.932, 20.748], [2.336, 7.478, 18.939], [2.354, 8.523, 23.389], [9.354, 3.276, 23.409], [9.352, 4.65, 24.878], [2.355, 1.836, 24.929], [9.391, 7.289, 18.914], [5.854, 8.522, 23.389], [0.5, 9.816, 20.766], [2.224, 2.499, 19.31], [4.154, 1.985, 16.498], [6.11, 7.377, 19.247], [4.055, 4.928, 20.833], [4.144, 9.654, 20.603], [7.603, 5.942, 24.504], [4.103, 5.943, 24.503], [5.727, 3.446, 21.251], [9.353, 7.091, 24.924], [5.852, 9.897, 24.856], [9.282, 8.738, 21.306], [2.352, 4.65, 24.878], [5.855, 3.274, 23.41], [7.83, 0.586, 18.725], [3.049, 5.885, 17.85], [5.467, 9.726, 18.829], [0.604, 5.942, 24.502], [5.95, 8.748, 21.214], [4.102, 4.682, 22.924], [0.605, 0.686, 24.492], [9.202, 0.745, 21.002], [5.54, 1.715, 18.337], [10.24, 6.298, 15.352], [0.603, 4.684, 22.922], [5.854, 4.65, 24.878], [7.604, 4.684, 22.923], [2.358, 9.018, 21.322], [0.604, 2.16, 23.114], [9.357, 9.895, 24.857], [2.353, 7.092, 24.922], [3.729, 10.181, 16.13], [4.104, 7.406, 23.107], [0.603, 7.405, 23.106], [9.354, 8.521, 23.389], [9.482, 5.999, 20.598], [7.738, 3.28, 19.426], [2.356, 3.274, 23.409], [9.355, 1.834, 24.931], [7.604, 7.405, 23.106], [7.606, 2.16, 23.115], [0.466, 3.601, 19.375], [0.364, 6.009, 17.947], [0.613, 4.883, 20.886], [5.857, 1.835, 24.931], [2.355, 9.897, 24.857], [2.308, 5.932, 20.454], [2.755, 1.264, 17.733], [4.099, 9.931, 22.904], [2.172, 8.203, 16.967], [5.466, 6.454, 11.496], [5.918, 0.996, 16.135], [9.547, 8.291, 16.832], [4.959, 6.885, 15.23], [7.606, 7.215, 15.14], [3.764, 1.231, 20.326], [8.188, 10.449, 16.317], [5.839, 9.065, 14.18], [3.6, 2.054, 14.647], [10.484, 3.899, 15.906], [6.528, 10.529, 17.53], [9.348, 1.0, 13.252], [7.781, 8.548, 19.2], [5.275, 2.102, 20.054], [6.273, 8.755, 16.751], [9.937, 1.757, 17.674], [0.611, 7.921, 19.784], [1.145, 4.883, 16.655], [4.09, 3.573, 19.365], [5.455, 6.3, 17.647], [4.233, 5.678, 16.466], [8.049, 0.863, 12.03], [0.992, 1.132, 20.047], [2.718, 9.562, 18.907], [6.178, 0.92, 20.852], [2.457, 9.887, 17.109], [9.779, 10.558, 17.203], [9.34, 7.61, 15.24], [6.518, 0.699, 12.853]]}, "notes_on_the_results": {"note": "This is one small cell. Its step scatters from cell to cell by 0.6 to 1.2 V, depending on the layer, so only the mean of many is a prediction. A state's shares are as the DFT code divides it among the atoms, and another division would give other shares. In 26 of the 107 cells in the mean, cutting 3 bonds or fewer would part the two films. The other 81 have a mean shift of −0.27 ± 0.08 V."}, "run_times": ["melt and quench of 2 cells with the learned potential PET-MAD, 64 runs (174 atoms): 2,150 to 5,982 s each on 4 vCPUs (AMD EPYC, Intel Xeon).", "r²SCAN relaxation, 128 runs (174 atoms): 134 to 1,128 s each on 16 vCPUs (AMD EPYC, Intel Xeon).", "HSE06 single point (174 atoms): 727 s on 16 vCPUs (AMD EPYC)."]}